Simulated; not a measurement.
{"film": "amorphous Ga–Zn oxide (Ga:Zn = 5:1)", "defect": "one H in an oxygen vacancy", "method": "Plane-wave PAW DFT in VASP 6.6.1, with the potentials In_d, Ga_d_GW, Zn, O and H, at 450 eV, in a periodic amorphous cell of about 72 metal atoms, made self-consistent at the one k-point (¼, ¼, ¼). Each run begins with a rough one in PBEsol, which in a charged cell gives a BRMIX warning, as it starts from neutral atoms. Every run is a single point at a structure that r²SCAN relaxed in our DFT code, in a cell that a learned potential had quenched. A defect's structure is a minimum from a search about one site. It needn't be the lowest there, nor its charge the stable one. The cell has one defect for about 100 O, and a uniform background cancels any charge. Its O are matched to the perfect film's by the least movement, which also names any vacant site, and a distance from the defect is from the nearest of that site and its H. r²SCAN and LAK are meta-GGAs, and HSE06 is a screened hybrid. A hyperfine coupling, as ESR or ENDOR sees it, is between the cell's one unpaired electron and a nucleus, with the atoms at rest, scalar relativity and no spin–orbit coupling. It has an isotropic (Fermi contact) part and a dipolar one, and its principal values include both. The core's polarisation is included for O, and left out for the metals. The nuclear g-factors are 5.586 for ¹H, −0.758 for ¹⁷O, 1.231 for ¹¹⁵In, 1.344 for ⁶⁹Ga and 0.350 for ⁶⁷Zn, from PySCF's table. An atom's spin is that within its own sphere, so the atoms' spins add up to less than one, and H's small sphere holds only about 37% of a neutral H atom's. The spread is the share of the atoms over which the spin lies, by the participation ratio of their spins' sizes. The pattern's standard deviation is that in field of all the ESR lines together, resolved splittings included, from the couplings of all the cell's In, Ga and H, taken as those isotopes, over all directions, at a g of 2 and in a much greater field. It isn't one line's width, and where one nucleus gives most of it, ESR may see separate lines. In, Ga and Zn count as bonded to O within 2.65, 2.35 and 2.5 Å, and to H within 2.45, 2.2 and 2.25, and H to O within 1.3.", "film's_making": "The film is modelled by 8 cubic, periodic and stoichiometric cells of 174 atoms, with no surface and no hydrogen of their own. A learned potential cooled each from a melt, at 10 K/ps from 1,900 to 700 K, at no pressure. r²SCAN relaxed the cells to zero pressure, though a cube keeps a shear stress of about 1 GPa, and aged them: it put a vacancy (neutral, and +2) or a proton at each O, or a hydride beside each metal atom, relaxed, undid that and relaxed again, and kept any form that was over 0.04 eV lower with no O–O or metal–metal bond. A wider search can still find lower ones. A sputtered or ALD film isn't made so, and its structure may differ.", "known_errors": "Such a form is almost never the stable one, and many sites have none. Of about 2,100, 99% lay over the mean of the two neighbouring charges in HSE06, and a neutral H atom by 1.7 to 3.2 eV. In eight small radicals in r²SCAN, each element's largest principal values were on average within 3% of those of PySCF with all electrons. In another, whose spin lies in a p orbital of O, r²SCAN's isotropic part there was 50% too large, and HSE06's 4%. At a Zn with spin in its d shell, the core's term that is left out can exceed the isotropic coupling. In six defects' cells in r²SCAN, four k-points moved the largest isotropic coupling by at most 3%, though in three the gap closed, so a larger cell, which wasn't tried, might not hold the electron so. LAK's and HSE06's values are at r²SCAN's structure, and would differ at their own. No second code has repeated a film.", "lab_check": "Against the largest principal values at ten nuclei, of interstitial Zn in ZnSe, H in CaF₂, muonium in MgO and the radicals ZnH, GaO and InO, HSE06's median miss was 5%, with eight within 30%, which passes our bars of 15% and three quarters. r²SCAN's was 5%, and LAK's 6%. But the only Ga and In among them, in GaO and InO, were 46 and 68% too small in HSE06, 30 and 44% in r²SCAN, and 10 and 12% in LAK. We found no measured coupling of a vacancy, or in a film.", "series": "Hyperfine couplings: single H atoms in oxygen vacancies in amorphous Ga–Zn oxide (Ga:Zn = 5:1)", "cell": {"name": "cell 5, site 85", "atoms_with_no_defect": "Ga60 Zn12 O102", "side_Å": 12.83, "film's_density_g/cm³": 5.2}, "charge": "0", "hydrogen_is": "H on metal", "metals_about_the_vacant_site_in_the_perfect_film": "Ga3Zn", "atoms_within_4_Å_of_the_defect_or_described_below,_by_their_numbers_in_this_cell,_xyz_in_Å": "the vacant site: 0.00 0.58 -0.72; H 173: 0.00 0.00 0.00; Ga 24: -1.17 -0.53 0.94; Ga 29: 0.39 -0.46 -1.89; Ga 1: -0.57 2.09 -1.63; O 134: 1.92 -1.05 -1.09; Zn 60: 2.58 0.48 0.17; O 138: -2.28 0.95 1.03; O 163: -0.75 -1.97 -1.76; O 168: -0.51 -0.98 2.56; O 105: -2.41 1.35 -1.99; O 141: -0.13 0.14 -3.53; O 93: -1.46 3.00 -0.21; O 83: -2.22 -1.89 0.30; O 88: 1.08 3.33 -0.98; O 164: 2.15 2.07 1.37; O 127: 3.23 1.32 -1.55; Ga 59: -3.15 1.93 -0.39; O 114: -0.20 2.94 -3.26; Ga 42: -1.75 2.37 2.10; Ga 21: -2.67 -1.93 -1.56; Ga 8: 0.19 -3.48 -1.21; Zn 67: 1.03 3.68 1.00; Ga 34: -0.16 0.30 3.84; Ga 5: 2.86 3.06 -1.53; Ga 32: -1.84 -0.23 -4.16; O 117: 3.75 -0.61 1.22; Ga 12: -2.22 4.68 -0.57", "about_this_form": ["A wider search in r²SCAN has since found a lower form at this site and charge."], "electrons": "one more than O²⁻, OH⁻, H⁻ and H₂ need", "spin's_spread": {"r²SCAN": 0.039, "LAK": 0.038, "HSE06": 0.036}, "atom_with_the_most_spin_in_its_sphere": {"r²SCAN": "Ga 1", "LAK": "Ga 1", "HSE06": "Ga 1"}, "nuclei,_which_are_any_H_and_the_atoms_with_the_most_spin_or_contact_density": [{"nucleus": "¹H of atom 173", "neighbours_(and_how_many_O_each_metal_has)": "Ga at 1.59 Å (3 O), Ga at 1.98 Å (3 O); nearest O at 2.44 and 2.67 Å", "spin_in_s,_p_and_d": {"r²SCAN": "0.019 0.004 0.000", "LAK": "0.016 0.004 0.000", "HSE06": "0.017 0.004 0.000"}, "isotropic_coupling_MHz": {"r²SCAN": 76.7, "LAK": 65.6, "HSE06": 68.6}, "principal_values_MHz": {"r²SCAN": [67.6, 68.9, 93.6], "LAK": [56.2, 57.7, 83.1], "HSE06": [58.9, 60.4, 86.4]}}, {"nucleus": "⁶⁹Ga of atom 1", "neighbours": "O at 1.87, 1.91, 2.01 and 2.17 Å; nearest metal Ga at 2.73 Å", "from_the_defect_Å": 1.85, "in_the_perfect_film": "O at 1.87, 1.88, 1.91, 1.99 and 2.07 Å; nearest metal Ga at 2.84 Å", "moved_from_there_Å": 0.19, "spin_in_s,_p_and_d": {"r²SCAN": "0.109 0.101 0.008", "LAK": "0.113 0.103 0.008", "HSE06": "0.112 0.104 0.010"}, "isotropic_coupling_MHz": {"r²SCAN": 2129, "LAK": 2197, "HSE06": 2149}, "principal_values_MHz": {"r²SCAN": [2063, 2065, 2258], "LAK": [2126, 2129, 2337], "HSE06": [2081, 2084, 2282]}}, {"nucleus": "¹⁷O of atom 141", "neighbours_(and_how_many_O_each_metal_has)": "Ga at 1.82 Å (3 O), Ga at 1.86 Å (4 O), Ga at 2.35 Å (5 O)", "from_the_defect_Å": 2.84, "in_the_perfect_film": "Ga at 1.80 Å (4 O), Ga at 1.87 Å (4 O), Ga at 2.17 Å (5 O)", "moved_from_there_Å": 0.05, "spin_in_s,_p_and_d": {"r²SCAN": "0.008 0.105 0.000", "LAK": "0.008 0.105 0.000", "HSE06": "0.008 0.101 0.000"}, "isotropic_coupling_MHz": {"r²SCAN": -67, "LAK": -72, "HSE06": -64}, "principal_values_MHz": {"r²SCAN": [-46, -47, -110], "LAK": [-51, -52, -111], "HSE06": [-43, -44, -106]}}, {"nucleus": "⁶⁹Ga of atom 29", "neighbours": "O at 1.82, 1.82 and 1.90 Å; H at 1.98 Å; nearest metal Ga at 2.73 Å", "from_the_defect_Å": 1.61, "in_the_perfect_film": "O at 1.80, 1.82, 1.89 and 1.89 Å; nearest metal Ga at 2.96 Å", "moved_from_there_Å": 0.29, "spin_in_s,_p_and_d": {"r²SCAN": "0.026 0.044 0.019", "LAK": "0.025 0.043 0.018", "HSE06": "0.027 0.047 0.020"}, "isotropic_coupling_MHz": {"r²SCAN": 504, "LAK": 462, "HSE06": 506}, "principal_values_MHz": {"r²SCAN": [466, 474, 574], "LAK": [422, 428, 537], "HSE06": [467, 474, 579]}}, {"nucleus": "⁶⁹Ga of atom 24", "neighbours": "O at 1.81, 1.84 and 1.85 Å; H at 1.59 Å; nearest metal Ga at 3.06 Å", "from_the_defect_Å": 1.59, "in_the_perfect_film": "O at 1.82, 1.83, 1.85 and 1.90 Å; nearest metal Ga at 3.08 Å", "moved_from_there_Å": 0.43, "spin_in_s,_p_and_d": {"r²SCAN": "0.025 0.032 0.005", "LAK": "0.026 0.033 0.004", "HSE06": "0.025 0.032 0.005"}, "isotropic_coupling_MHz": {"r²SCAN": 493, "LAK": 481, "HSE06": 473}, "principal_values_MHz": {"r²SCAN": [470, 471, 537], "LAK": [459, 459, 525], "HSE06": [451, 452, 516]}}, {"nucleus": "¹⁷O of atom 88", "neighbours_(and_how_many_O_each_metal_has)": "Ga at 1.88 Å (4 O), Zn at 2.01 Å (4 O), Ga at 2.05 Å (6 O), Ga at 2.17 Å (4 O)", "from_the_defect_Å": 2.97, "in_the_perfect_film": "Ga at 1.88 Å (4 O), Zn at 2.03 Å (4 O), Ga at 2.04 Å (6 O), Ga at 2.07 Å (5 O)", "moved_from_there_Å": 0.12, "spin_in_s,_p_and_d": {"r²SCAN": "0.004 0.038 0.000", "LAK": "0.004 0.041 0.000", "HSE06": "0.004 0.036 0.000"}, "isotropic_coupling_MHz": {"r²SCAN": -36.4, "LAK": -38.3, "HSE06": -34.3}, "principal_values_MHz": {"r²SCAN": [-28.6, -28.7, -51.8], "LAK": [-30.3, -30.4, -54.2], "HSE06": [-26.9, -27.0, -49.0]}}, {"nucleus": "⁶⁹Ga of atom 12", "neighbours": "O at 1.87, 1.88, 1.98, 1.99 and 2.01 Å; nearest metal Ga at 2.71 Å", "from_the_defect_Å": 4.67, "in_the_perfect_film": "O at 1.87, 1.88, 1.98, 1.98 and 1.99 Å; nearest metal Ga at 2.73 Å", "moved_from_there_Å": 0.12, "spin_in_s,_p_and_d": {"r²SCAN": "0.001 0.001 0.000", "LAK": "0.001 0.001 0.000", "HSE06": "0.001 0.001 0.000"}, "isotropic_coupling_MHz": {"r²SCAN": 28.8, "LAK": 26.3, "HSE06": 23.5}, "principal_values_MHz": {"r²SCAN": [27.8, 27.9, 30.7], "LAK": [25.3, 25.4, 28.3], "HSE06": [22.6, 22.7, 25.3]}}], "ESR_pattern's_standard_deviation_mT": {"whole": {"r²SCAN": 89.7, "LAK": 91.9, "HSE06": 90.3}, "without_the_nucleus_that_adds_most": {"r²SCAN": 28.4, "LAK": 26.8, "HSE06": 27.8}}, "run_times": ["r²SCAN single point with spin, and hyperfine couplings, in VASP (174 atoms): 1,573 s on 16 vCPUs (AMD EPYC).", "LAK single point with spin, and hyperfine couplings, in VASP (174 atoms): 2,571 s on 16 vCPUs (AMD EPYC).", "HSE06 single point with spin, and hyperfine couplings, in VASP (174 atoms): 3,681 s on 32 vCPUs (Intel Xeon)."]}